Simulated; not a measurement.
{"formula": "CsMoF7", "space_group": "Pa-3", "property": "band gap under pressure", "method": {"name": "r²SCAN, from cells of slightly less and more volume with the shape and atoms relaxed, at 0 K", "program": "dft", "known_error": "In our tests of r²SCAN on nine mostly stiff crystals without moments, the gap's dE/d ln V was on average 1.0 eV from the measured one and its dE/dP 7 meV per GPa, though a soft crystal's error per GPa can be many times that."}, "notes": ["The remaining notes are on the crystal's structure and ground state.", "The gap of a halide in r²SCAN is typically 25 to 35% too narrow, by our tests."], "caution": "Some of these results are doubtful; see the notes after them.", "structure": {"cell": {"a": 10.608}, "sites": [["Cs", "4a", 0, 0, 0], ["Cs", "4b", 0.5, 0.5, 0.5], ["Mo", "8c", 0.2227, 0.2227, 0.2227], ["F", "8c", 0.3246, 0.3246, 0.3246], ["F", "24d", 0.068, 0.1363, 0.2544], ["F", "24d", 0.1157, 0.1445, 0.7672]], "relaxed_in": "r²SCAN", "starting_structure": "a calculated one from the Materials Project"}, "values": {"gap_slope_with_pressure_meV_per_GPa": -2.2, "gap_slope_with_log_volume_eV": 0.03, "least_direct_gap_slope_with_log_volume_eV": -0.15, "hydrostatic_bulk_modulus_GPa": 16.0}, "ground_state": {"method": "r²SCAN", "program": "dft", "energy_above_hull_meV_per_atom": 0, "band_gap_eV": 3.93, "magnetic_order": "none"}, "notes_on_the_results": {"notes": ["With 2% less and more volume (steps of 0.02 in ln V), and the shape and atoms relaxed, the pressure changes by +0.34 and −0.29 GPa, which is a bulk modulus of 16.0 GPa.", "The r²SCAN gap changes by −1 meV when squeezed and by +1 meV when stretched, so dE/d ln V is 0.03 eV and dE/dP is −2.2 meV per GPa.", "The least direct gap changes by +3 meV when squeezed and by −3 meV when stretched, so its dE/d ln V is −0.15 eV and its dE/dP is 9.4 meV per GPa.", "A slope of under 1 eV in the volume is within the method's error, so even its sign is unsure."]}, "run_times": {"this_property": ["r²SCAN relaxation in a fixed cell, 3 runs (72 atoms, 32 k-points): from 37 s (5 steps) to 67 s (2 steps) on 16 vCPUs, summing to 2.8 min.", "r²SCAN single point with band energies, 3 runs (72 atoms, 3×3×3 k-mesh, bands at 24 k-points): 41 to 70 s each on 16 vCPUs (Intel Xeon), summing to 2.6 min.", "Together these used 87 vCPU-minutes."]}}